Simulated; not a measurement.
{"formula": "Fe2IrGe", "space_group": "F-43m", "property": "Bader charges", "method": {"name": "r²SCAN, with Bader's analysis of the density", "program": "our DFT code", "known_error": "In our tests on over 100 crystals, our DFT code's and VASP's mean charges of an element differed by 0.01 e in the median, and by about 0.3 e at most, in perchlorates, where our DFT code's match a calculation with all the electrons."}, "notes": ["Sites are numbered by element in the order of the structure's list, and are given only where an element's atoms differ by 0.05 e or more.", "A Bader charge is not an oxidation state: in a salt it's usually smaller, and in an alloy it also counts how the atoms share the space.", "Our own script averages the atoms' charges, and gives any maximum of the density on a bond between two like atoms of a non-metal or metalloid to those atoms.", "Electrons between the atoms, as in an electride, count as an atom's unless the density has a maximum there.", "The values leave out spin–orbit coupling.", "The remaining notes are on the crystal's structure and ground state.", "r²SCAN puts the magnetic metals Cr, Fe and Co too low in energy beside many of their compounds, so one that has been made can seem unstable, most of all where that element is among its competing phases.", "r²SCAN can give a metal moments that are too large, or that the real one lacks, and can choose the wrong order."], "values": {"mean_charges_e": {"Fe": 0.43, "Ir": -1.12, "Ge": 0.26}, "charges_of_unlike_sites_e": {"Fe1": 0.29, "Fe2": 0.57}, "mean_basin_volumes_Å3": {"Fe": 10.4, "Ir": 18.2, "Ge": 12.6}}, "structure": {"cell": {"a": 5.914}, "sites": [["Fe", "4a", 0, 0, 0], ["Fe", "4c", 0.25, 0.25, 0.25], ["Ir", "4b", 0.5, 0.5, 0.5], ["Ge", "4d", 0.75, 0.75, 0.75]], "relaxed_in": "r²SCAN", "starting_structure": "a calculated one from the Open Quantum Materials Database"}, "ground_state": {"method": "r²SCAN", "program": "our DFT code", "energy_above_hull_meV_per_atom": 63, "magnetic_order": "ferromagnetic"}, "run_times": {"this_property": ["Our DFT code, r²SCAN single point with Bader charges (4 atoms, 16×16×16 k-mesh, spin-polarised): 79 s on 4 vCPUs (AMD EPYC)."]}}